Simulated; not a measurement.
{"series": "Capture at the levels of Pt_C in diamond", "what_changes": "the charge", "about": "These values are gathered from the members' own records, and the series may have further members that aren't given here. A pair of members is compared in the methods that have both. The methods disagree on it if two put it in opposite orders, each by more than any stated margin, and it's otherwise too close to tell if one is within that margin. Signs are counted likewise. A percentage is null where the mean size is within the margin. Agreement between methods doesn't show that they're right.", "quantities": [{"quantity": "the level above the valence band, in eV", "methods_and_checks": ["DFT, in supercells of 120 to 224 sites, with the screened hybrid HSE06, r²SCAN with 1/ε∞ of exact exchange (DD-r²SCAN), the middle-range hybrid HISS and plain r²SCAN. Each has its own band edges and its own curves, along the line between the two charges' minima. A small v is a vacancy. HSE06's levels passed their lab check, missing 55 measured ones, mostly in Si, Ge and GaN, by 0.13 eV on average (10% of the gap), while HISS's and r²SCAN's failed it. HSE06's differences within a host missed by 0.14 eV, nearly their own mean size, its only three in oxides were about 0.4 eV too shallow, and no gate oxide or silicon nitride was checked."], "members": [{"member": "(+2/+1)", "HSE06": 1.17, "DD-r²SCAN": 1.29, "HISS": 1.38, "r²SCAN": 0.83}, {"member": "(+1/0)", "note": "Its own record has further notes.", "HSE06": 2.43, "DD-r²SCAN": 2.63, "HISS": 2.73, "r²SCAN": 2.08}, {"member": "(-1/-2)", "note": "It's outside the gap in r²SCAN.", "HSE06": 5.24, "DD-r²SCAN": 5.45, "HISS": 5.75, "r²SCAN": 4.71}], "agreement": {"margin": 0.03, "all methods": {"on_each_member's_sign": {"agree": 3, "disagree": 0}, "on_each_pair's_order": {"agree": 3, "disagree": 0}}, "DD-r²SCAN against HSE06": {"on_each_member's_sign": {"agree": 3, "disagree": 0}, "on_each_pair's_order": {"agree": 3, "disagree": 0}, "mean_difference": 0.177, "mean_absolute_difference_as_percent_of_the_mean_size": 6.0, "mean_absolute_difference_in_changes_between_members_as_percent_of_their_mean_size": 2.2}, "HISS against HSE06": {"on_each_member's_sign": {"agree": 3, "disagree": 0}, "on_each_pair's_order": {"agree": 3, "disagree": 0}, "mean_difference": 0.34, "mean_absolute_difference_as_percent_of_the_mean_size": 11.5, "mean_absolute_difference_in_changes_between_members_as_percent_of_their_mean_size": 7.4}, "r²SCAN against HSE06": {"on_each_member's_sign": {"agree": 3, "disagree": 0}, "on_each_pair's_order": {"agree": 3, "disagree": 0}, "mean_difference": -0.407, "mean_absolute_difference_as_percent_of_the_mean_size": 13.8, "mean_absolute_difference_in_changes_between_members_as_percent_of_their_mean_size": 4.7}}}, {"quantity": "the mean of the two charges' relaxation energies, in eV", "methods_and_checks": ["DFT, in supercells of 120 to 224 sites, with the screened hybrid HSE06, r²SCAN with 1/ε∞ of exact exchange (DD-r²SCAN), the middle-range hybrid HISS and plain r²SCAN. Each has its own band edges and its own curves, along the line between the two charges' minima. A small v is a vacancy. These missed their lab check: 20 in HSE06, mostly in GaN, were too large by 0.17 eV on average (53% of their mean), as an offset and not a factor, though changes within a host were good to 28%."], "members": [{"member": "(+2/+1)", "HSE06": 0.27, "DD-r²SCAN": 0.28, "HISS": 0.3, "r²SCAN": 0.24}, {"member": "(+1/0)", "note": "Its own record has further notes.", "HSE06": 0.33, "DD-r²SCAN": 0.35, "HISS": 0.36, "r²SCAN": 0.31}, {"member": "(-1/-2)", "HSE06": 0.2, "DD-r²SCAN": 0.2, "HISS": 0.22, "r²SCAN": 0.16}], "agreement": {"margin": 0.03, "all methods": {"on_each_member's_sign": {"agree": 3, "disagree": 0}, "on_each_pair's_order": {"agree": 3, "disagree": 0}}, "DD-r²SCAN against HSE06": {"on_each_member's_sign": {"agree": 3, "disagree": 0}, "on_each_pair's_order": {"agree": 3, "disagree": 0}, "mean_difference": 0.01, "mean_absolute_difference_as_percent_of_the_mean_size": 3.7, "mean_absolute_difference_in_changes_between_members_as_percent_of_their_mean_size": 15.4}, "HISS against HSE06": {"on_each_member's_sign": {"agree": 3, "disagree": 0}, "on_each_pair's_order": {"agree": 3, "disagree": 0}, "mean_difference": 0.0267, "mean_absolute_difference_as_percent_of_the_mean_size": 10.0, "mean_absolute_difference_in_changes_between_members_as_percent_of_their_mean_size": 7.7}, "r²SCAN against HSE06": {"on_each_member's_sign": {"agree": 3, "disagree": 0}, "on_each_pair's_order": {"agree": 3, "disagree": 0}, "mean_difference": -0.03, "mean_absolute_difference_as_percent_of_the_mean_size": 11.3, "mean_absolute_difference_in_changes_between_members_as_percent_of_their_mean_size": 15.4}}}]}